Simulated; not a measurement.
{"formula": "ThSiH", "space_group": "Cmcm", "property": "orbital make-up of the electronic states", "method": {"name": "r²SCAN, with Löwdin's projections of the states", "program": "our DFT code", "known_error": "In our tests on 61 crystals, our DFT code and VASP agreed within 0.05 eV on a centre and 1 point on a share nine times in ten, but another choice of orbitals often changes a share by 10 to 60% of itself, and typically moves a centre by 0.1 eV, or by 0.3 for an early metal's d and 0.7 for a metal's p."}, "notes": ["Our DFT code projects the states on free atoms' orbitals, made orthogonal by Löwdin's method, and our own script averages over energy, so counts and shares are approximate.", "A shell's centre is the mean energy of the middle 80% of its filled states, over all its element's atoms, and its marks are the means around their 10% and 90% points. Its count includes its share of the bonds, so a formally empty shell has one too.", "Energies are from the Fermi level, and states are counted down to −12 eV, or −17 for Th 6d and Si 3p. A shell may have gaps between its marks, so its centre is a mean and needn't be a level. Weight in a distant band can pull a mark far out, and the centre too.", "Densities of states are of both spins, and are converged to about 5%, except beside narrow peaks and in dips. Those at the Fermi level are averaged over about 0.1 eV, so beside a steep edge they take in its tail.", "The rest of the states lies in shells that aren't named, such as most elements' outer s, or in no orbital, as between the atoms. Most metals' empty p shells aren't projected on, so their neighbours' counts and shares take in part of that weight.", "The d shell of Th is wide enough to take in part of the neighbours' states, so its weight in the filled states and at the Fermi level can be too high.", "The f shell of Th is empty in the free atom, so its count is mixed in from other states, and its weight in the filled states and at the Fermi level depends much on the projection.", "These states are calculated without spin–orbit coupling, which would split Th 5f and Th 6d."], "values": {"filled_shells": {"Th 6d": {"electrons_per_atom": 2.7, "centre_eV": -3.51, "lower_mark_eV": -7.4, "upper_mark_eV": -0.6}, "Th 5f": {"electrons_per_atom": 0.6, "centre_eV": -2.06, "lower_mark_eV": -5.7, "upper_mark_eV": -0.2}, "Si 3p": {"electrons_per_atom": 2.7, "centre_eV": -3.36, "lower_mark_eV": -7.2, "upper_mark_eV": -1.4}, "H 1s": {"electrons_per_atom": 1.0, "centre_eV": -5.38, "lower_mark_eV": -6.4, "upper_mark_eV": -3.0}}, "states_at_the_fermi_level_per_eV_per_atom": 0.41, "mean_states_per_eV_per_atom_in_ranges_from_the_fermi_level": {"−1.5 to 0 eV": 0.27, "−0.3 to 0 eV": 0.41, "0 to 0.3 eV": 0.44, "0 to 1.5 eV": 0.81}, "shares_at_the_fermi_level_percent": {"Th 6d": 44, "Th 5f": 29, "Si 3p": 19, "H 1s": 1, "the rest": 8}, "states_at_the_fermi_level_per_eV_per_atom_of_its_element": {"Th 6d": 0.54, "Th 5f": 0.35, "Si 3p": 0.23, "H 1s": 0.014}}, "structure": {"cell": {"a": 4.145, "b": 11.806, "c": 4.101}, "sites": [["Th", "4c", 0, 0.1412, 0.25], ["Si", "4c", 0, 0.4445, 0.25], ["H", "4c", 0, 0.75, 0.25]], "relaxed_in": "r²SCAN", "starting_structure": "a calculated one from the Alexandria database"}, "ground_state": {"method": "r²SCAN", "program": "our DFT code", "energy_above_hull_meV_per_atom": 0, "magnetic_order": "none"}, "notes_on_the_results": {"notes": ["Within 1.5 eV of the Fermi level the density of states, per eV and atom and averaged over about 0.1 eV, is highest (1.36) at the upper end of that range. Within 1.5 eV of the Fermi level it is lowest (0.13) at −1.10 eV."]}, "run_times": {"this_property": ["Our DFT code, r²SCAN single point with density of states (6 atoms, 9×9×9 k-mesh, 4,624-point k-mesh for the density of states): 17 s on 16 vCPUs (Intel Xeon)."]}}